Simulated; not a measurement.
{"formula": "RbKHgF6", "space_group": "P3m1", "property": "Bader charges", "method": {"name": "r²SCAN, with Bader's analysis of the density", "program": "our DFT code", "known_error": "In our tests on over 100 crystals, our DFT code's and VASP's mean charges of an element differed by 0.01 e in the median, and by about 0.3 e at most, in perchlorates, where our DFT code's match a calculation with all the electrons."}, "notes": ["A Bader charge is not an oxidation state: in a salt it's usually smaller, and in an alloy it also counts how the atoms share the space.", "Our own script averages the atoms' charges, and gives any maximum of the density on a bond between two like atoms of a non-metal or metalloid to those atoms.", "The values leave out spin–orbit coupling.", "The remaining notes are on the crystal's structure and ground state.", "The gap of a halide in r²SCAN is typically 25 to 35% too narrow, by our tests.", "r²SCAN can choose the wrong magnetic order, or give one to a crystal that really has none."], "structure": {"cell": {"a": 6.025, "c": 4.679}, "sites": [["Rb", "1a", 0, 0, 0], ["K", "1b", "1/3", "2/3", 0.4429], ["Hg", "1c", "2/3", "1/3", 0.7233], ["F", "3d", 0.4952, 0.5048, 0.9502], ["F", "3d", 0.835, 0.165, 0.4871]], "relaxed_in": "r²SCAN", "starting_structure": "a calculated one from the Alexandria database"}, "values": {"mean_charges_e": {"Rb": 0.92, "K": 0.92, "Hg": 1.78, "F": -0.6}, "mean_basin_volumes_Å3": {"Rb": 23.3, "K": 19.5, "Hg": 14.0, "F": 15.0}}, "ground_state": {"method": "r²SCAN", "program": "our DFT code", "energy_above_hull_meV_per_atom": 3, "magnetic_order": "antiferromagnetic"}, "notes_on_the_results": {"notes": ["The remaining notes are on the crystal's structure and ground state.", "The crystal's relaxation began in space group P3 with 9 atoms in the primitive cell, and ended within 0.03 Å of the higher symmetry of space group P3m1."]}, "run_times": {"this_property": ["Our DFT code, r²SCAN single point with Bader charges (18 atoms, 126 k-points, spin-polarised): 88 s on 16 vCPUs (Intel Xeon)."]}}